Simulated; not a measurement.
{"formula": "LiN3", "space_group": "C2/m", "property": "Seebeck coefficient against doping and temperature", "of": {"carriers": "holes"}, "method": {"name": "Boltzmann equation at a constant relaxation time, on r²SCAN's bands with spin–orbit coupling", "program": "The DFT code and BoltzTraP2 26.3.1", "known_error": "In our only tests with gaps over 1 eV in r²SCAN, on three oxides and TiCoSb, whose gaps reach 2.2 eV, it fell short of all 14 measured coefficients, typically by a third."}, "notes": ["BoltzTraP2 interpolated the bands from 507 k-points that symmetry leaves distinct, and misses further points near the edges by about 1 meV.", "Each mass is that of one parabolic band with as many holes and the same conductivity or Seebeck coefficient.", "The values without an axis are for grains of all orientations side by side. In so low a symmetry the axes are the conductivity's principal ones, which are found anew at each doping and temperature.", "While one sign of carrier conducts, the coefficient depends on how the relaxation time changes with energy, and not on its length. The second set of values has scattering in proportion to the density of states, which in doped crystals missed measurements by more, nearly always falling short, and sometimes had the wrong sign.", "Doping only moves the Fermi level in the static crystal's bands, which is crude at 10²¹ per cm³. Phonon drag and polarons are left out, and whether the crystal can be so doped or so heated isn't calculated.", "The remaining notes are on the crystal's structure and ground state.", "r²SCAN makes azides too stable beside N₂. So an azide can seem stable though the real one would release energy by giving off N₂.", "The gap in r²SCAN is typically 20 to 30% too narrow, by our tests."], "caution": "Some of these results are doubtful; see the notes after them.", "structure": {"cell": {"a": 5.541, "b": 3.296, "c": 4.849, "beta": 105.03}, "sites": [["Li", "2a", 0, 0, 0], ["N", "2d", 0, 0.5, 0.5], ["N", "4i", 0.3849, 0, 0.2605]], "relaxed_in": "r²SCAN", "starting_structure": "a calculated one from the Materials Project"}, "values": {"net_doping_per_cm3": [1e+18, 1e+19, 1e+20, 1e+21], "seebeck_coefficient_microvolt_per_K": {"300 K": [643, 445, 250, 91], "600 K": [748, 550, 354, 181], "900 K": [823, 625, 428, 243]}, "seebeck_coefficient_with_scattering_by_density_of_states_microvolt_per_K": {"300 K": [599, 401, 207, 41], "600 K": [677, 479, 282, 101], "900 K": [737, 539, 342, 157]}, "seebeck_coefficient_by_axis_microvolt_per_K": {"best conducting": {"300 K": [641, 443, 248, 84], "600 K": [735, 537, 340, 163], "900 K": [803, 605, 408, 223]}, "second": {"300 K": [639, 441, 246, 89], "600 K": [742, 544, 348, 175], "900 K": [815, 617, 420, 236]}, "third": {"300 K": [694, 497, 302, 153], "600 K": [851, 653, 456, 271], "900 K": [912, 714, 515, 318]}}, "conductivity_over_relaxation_time_1e18_per_ohm_m_s": {"300 K": [0.014, 0.14, 1.4, 12], "600 K": [0.012, 0.12, 1.2, 11], "900 K": [0.011, 0.11, 1.1, 10]}, "conductivity_over_relaxation_time_by_axis_1e18_per_ohm_m_s": {"best conducting": {"300 K": [0.025, 0.25, 2.4, 21], "600 K": [0.02, 0.2, 2.0, 18], "900 K": [0.017, 0.17, 1.6, 15]}, "second": {"300 K": [0.015, 0.15, 1.4, 12], "600 K": [0.012, 0.12, 1.2, 11], "900 K": [0.01, 0.1, 1.0, 9.8]}, "third": {"300 K": [0.002, 0.02, 0.21, 2.9], "600 K": [0.0034, 0.034, 0.34, 4.2], "900 K": [0.0047, 0.047, 0.48, 5.2]}}, "fermi_level_below_the_valence_band_top_eV": {"300 K": [-0.13, -0.07, -0.01, 0.1], "600 K": [-0.32, -0.2, -0.08, 0.07], "900 K": [-0.54, -0.36, -0.18, 0.01]}, "conductivity_mass_in_electron_masses": {"300 K": [2.0, 2.0, 2.1, 2.4], "600 K": [2.4, 2.4, 2.4, 2.6], "900 K": [2.7, 2.7, 2.7, 2.8]}, "seebeck_mass_in_electron_masses": {"300 K": [3.2, 3.2, 3.1, 3.2], "600 K": [3.6, 3.6, 3.6, 4.1], "900 K": [4.3, 4.3, 4.3, 4.6]}, "highest_power_factor_over_relaxation_time_1e10_W_per_m_K2_s": {"300 K": 11, "600 K": 36, "900 K": 60}, "doping_at_that_power_factor_per_cm3": {"300 K": 4e+20, "600 K": 1e+21, "900 K": 1e+21}, "seebeck_coefficient_at_that_power_factor_microvolt_per_K": {"300 K": 144, "600 K": 181, "900 K": 243}, "gap_of_these_bands_eV": 4.14}, "ground_state": {"method": "r²SCAN", "program": "dft", "energy_above_hull_meV_per_atom": 52, "magnetic_order": "none"}, "notes_on_the_results": {"notes": ["The bands have a gap of 4.14 eV, against a gap of 4.14 eV without spin–orbit coupling.", "Within 0.3 eV of their top, the valence bands have maxima at the zone-boundary point k = (0, 0, 0.5) (one valley) and at the zone-boundary point k = (0, 0, 0.5) (one valley, 0.20 eV lower). Here k is in the reciprocal axes of the conventional cell. Valleys with a barrier of under 15 meV between them count as one.", "The highest power factor is sought among the dopings of 10¹⁷ to 10²¹ per cm³ that give the coefficient the carriers' own sign, and leave the Fermi level within 0.5 eV of the gap. At 600 and 900 K it is still rising at one of those limits."]}, "run_times": {"this_property": ["r²SCAN+SOC single point with band energies, 2 runs (4 atoms, 196 k-points): 4 s (bands at 277 k-points) and 5 s (bands at 270 k-points) on 16 vCPUs (Intel Xeon).", "BoltzTraP2, band interpolation and Boltzmann transport (4 atoms, 4 bands, 507 irreducible k-points): 8 s on 4 vCPUs (Intel Xeon).", "BoltzTraP2, band interpolation and search for valleys (4 atoms, 4 bands, 507 irreducible k-points): 4 s on 4 vCPUs (Intel Xeon).", "Together these used 3.2 vCPU-minutes."]}}